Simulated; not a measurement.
{"formula": "KAgPuSeS2", "space_group": "P2_1/m", "property": "magnetic ground state among collinear orders", "method": {"name": "r²SCAN+rVV10", "program": "dft", "known_error": "On compounds of Ce, Yb and the actinides in our tests, it told rightly whether a magnet has a net moment or is an antiferromagnet in 29 of 41, and gave moments to 30 of 43 that have no magnetic order."}, "notes": ["The moments are spins alone, and a site's is that within a sphere whose radius is about 0.4 of its atom's shortest bond.", "A label such as S1 counts that element's sites, in the structure's order.", "The values with spin–orbit coupling rest on a further run, with no atom moved and the spins started along c. All the others leave it out. A small change in an actinide's spin doesn't show that the coupling matters little.", "The polarisation is averaged over about 0.1 eV.", "A partly filled 5f shell has several states in r²SCAN, and a calculation can end in one that is up to 0.1 eV per atom above the lowest, with another gap and another ranking of the magnetic orders.", "The moments on plutonium are the spins alone, without the orbital moment, which opposes the spin and is usually as large or larger. The real moments on plutonium, and their order, may be quite different, or they may vanish. With five 5f electrons plutonium's real moment is about 1 μB at most, and with six it is zero, so a larger spin here doesn't mean a larger real moment.", "r²SCAN+rVV10 can give a metal moments that are too large, or that the real one lacks, and can choose the wrong order."], "caution": "Some of these results are doubtful; see the notes after them.", "structure": {"cell": {"a": 8.356, "b": 4.11, "c": 9.402, "beta": 105.24}, "sites": [["K", "2e", 0.2028, 0.25, 0.239], ["Ag", "2e", 0.0787, 0.25, 0.5946], ["Pu", "2e", 0.6759, 0.25, 0.1526], ["Se", "2e", 0.7421, 0.25, 0.4613], ["S", "2e", 0.1209, 0.25, 0.8705], ["S", "2e", 0.5449, 0.25, 0.855]], "relaxed_in": "r²SCAN+rVV10", "starting_structure": "a calculated one from the Open Quantum Materials Database"}, "values": {"magnetic_order": "ferromagnetic", "kind_of_order_is_decided_in_this_method": false, "net_moment_μB_per_formula_unit": 4.05, "magnetisation_T": 0.3, "site_moments_μB": {"Ag": -0.04, "Pu": 4.16, "Se": -0.11, "S1": -0.09, "S2": -0.11}, "spin_polarisation_at_fermi_level_percent": 64, "with_spin_orbit": {"sizes_of_spin_moments_μB": {"Pu": 3.95}, "net_spin_moment_μB_per_formula_unit": 3.91}, "without_it_on_the_same_k_points": {"sizes_of_spin_moments_μB": {"Pu": 4.16}, "net_spin_moment_μB_per_formula_unit": 4.07}, "list_of_orders": [{"order": "parallel spins", "energy_meV_per_magnetic_atom": 0}, {"order": "spins opposed in none of the Pu–Pu pairs at 4.08 Å, all at 7.07 Å and none at 7.59 Å", "energy_meV_per_magnetic_atom": 0.1}, {"order": "spins opposed in none of the Pu–Pu pairs at 4.08 Å, all at 7.07 Å and all at 7.59 Å", "energy_meV_per_magnetic_atom": 1.8}, {"order": "spins opposed in none of the Pu–Pu pairs at 4.08 Å, none at 7.07 Å and all at 7.59 Å", "energy_meV_per_magnetic_atom": 2.0}, {"order": "spins opposed in all of the Pu–Pu pairs at 4.08 Å, all at 7.07 Å and none at 7.59 Å", "energy_meV_per_magnetic_atom": 30}]}, "ground_state": {"method": "r²SCAN+rVV10", "program": "dft", "energy_above_hull_meV_per_atom": 13}, "notes_on_the_results": {"notes": ["By their coarse meshes of k-points, the list's energies can be several meV off.", "The magnetic order is undecided, since the lowest states are too close to rank with confidence. One of them has opposed spins and no net moment, and the values are for another.", "This is the lowest state found from ten collinear starts. The list's distances and energies, per Pu, are from rougher runs with fewer k-points, on the structure relaxed from parallel spins. With the full k-points, and relaxed only where that promised a gain, the best other state lies 0.1 meV per Pu higher. The list leaves out further states, from +11.6 up.", "It isn't a half-metal: the minority spin has a gap of 1.40 eV, but the Fermi level lies 0.07 eV below it. r²SCAN puts the filled 5f levels of plutonium too high and the empty ones too low, which can close a gap, and then makes its magnetic order and spin polarisation unreliable."]}}